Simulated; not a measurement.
{"formula": "BaBiO(AsO4)", "space_group": "C2/m", "property": "effective masses", "method": {"name": "r²SCAN without spin–orbit coupling or phonons, as the bare bands' conductivity masses, averaged over each edge's carriers at 300 K", "program": "The DFT code and BoltzTraP2 26.3.1", "known_error": "Without spin–orbit coupling, masses in compounds of Tl, Pb, Bi, Po or At can be far off, and in our tests on two lead chalcogenides were about four times the measured ones or more."}, "notes": ["A carrier's mass is the harmonic mean over directions.", "The distance to the next band is the least at one k-point, among the states within 0.1 eV of the edge.", "Spin–orbit coupling on its heavy atoms can change the masses markedly.", "Coordinates of k are in the reciprocal axes of the conventional cell.", "The remaining notes are on the crystal's structure and ground state.", "With spin–orbit coupling a gap in r²SCAN is usually too narrow, so it needn't be nearer the real one than the gap without."], "values": {"electron_mass_mₑ": 0.54, "electron_masses_by_direction_mₑ": {"at 4° from a": 0.29, "along b": 0.51, "at 4° from the normal to the ab plane": 6.4}, "electron_density_of_states_mass_mₑ": 0.99, "effective_density_of_conduction_states_at_300_K_per_cm3": 2.5e+19, "conduction_bottom_at": "zone-boundary point k = (1, 0, −0.5)", "distance_to_the_next_conduction_band_eV": 0.31, "hole_mass_mₑ": 2.3, "hole_masses_by_direction_mₑ": {"at 16° from [10−1]": 1.7, "along b": 2.0, "at 21° from [101]": 4.6}, "hole_density_of_states_mass_mₑ": 3.6, "effective_density_of_valence_states_at_300_K_per_cm3": 1.7e+20, "valence_top_at": "near k = (0, 0.6, 0)", "distance_to_the_next_valence_band_eV": 0.15}, "structure": {"cell": {"a": 13.568, "b": 5.627, "c": 7.219, "beta": 112.6}, "sites": [["Ba", "4i", 0.176, 0, 0.147], ["Bi", "4i", 0.4878, 0, 0.7561], ["As", "4i", 0.1565, 0, 0.6517], ["O", "4g", 0, 0.2715, 0], ["O", "4i", 0.0814, 0, 0.4063], ["O", "4i", 0.2891, 0, 0.69], ["O", "8j", 0.1394, 0.2451, 0.7758]], "relaxed_in": "r²SCAN", "starting_structure": "a calculated one from the Open Quantum Materials Database"}, "ground_state": {"method": "r²SCAN", "program": "dft", "energy_above_hull_meV_per_atom": 30, "magnetic_order": "none"}, "notes_on_the_results": {"notes": ["The remaining notes are on the crystal's structure and ground state.", "Another structure of this formula, one built by analogy with a form of CaBiAsO₅, in space group P-1, lies 29 meV per atom below the crystal.", "Without spin–orbit coupling, a wide gap in r²SCAN of an oxide of Bi is typically within about 10% of the measured edge of absorption."]}, "run_times": {"this_property": ["r²SCAN single point with band energies, 5 runs (16 atoms, 48 k-points): from 9 s (bands at 69 k-points) to 21 s (bands at 320 k-points) on 16 vCPUs (AMD EPYC), summing to 75 s.", "r²SCAN single point with band energies (16 atoms, 48 k-points, bands at 1 k-point): 12 s on 4 vCPUs (AMD EPYC).", "BoltzTraP2, band interpolation and Boltzmann transport (16 atoms, 6 bands, 581 irreducible k-points): 6 s on 4 vCPUs (AMD EPYC).", "Together these used 21 vCPU-minutes."]}}